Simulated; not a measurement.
{"material": "AgSbO₃/BiAl₀.₂₅Sc₀.₇₅O₃ on AgSbO₃(001)", "family": "junctions of perovskite oxides", "design": {"substrate": "AgSbO3", "face": "001", "first": "AgSbO3", "second": "BiAl0.25Sc0.75O3"}, "junction": "AgSbO₃/BiAl₀.₂₅Sc₀.₇₅O₃ on AgSbO₃(001)", "structure": "perovskite", "substrate": "AgSbO₃", "face": "(001)", "method": {"program": "dft", "version": "0.2.0 for most permittivities and relaxations of superlattices", "settings": "PAW at 520 eV. Each layer is relaxed in r²SCAN as a strained bulk crystal. Its band edges are those of a dielectric-dependent hybrid, which is PBE0 with its share of exact exchange set once to the inverse of the layer's electronic permittivity in r²SCAN. r²SCAN adds the shifts from a finer k-mesh and from spin–orbit coupling. The potentials at the atoms of an r²SCAN superlattice line up the two layers, whose middles are held while the interfaces relax, and the barriers are the mean of its two interfaces'."}, "check_against_measurements": {"summary": "The barrier for holes was compared with five measured junctions (Schafranek et al., 2011; Treske et al., 2015; Baniecki et al., 2017; Kim et al., 2019; Hoffmann et al., 2026), which are too few for a verdict. Two of the five are photoemission values that their authors think 0.3 and 0.4 eV too small, and two more junctions were left out since laboratories disagree. Its mean error was 0.58 eV in a value, more than the measured values' mean size of 0.34 eV, and 0.43 eV in a change between two junctions, which beats predicting no change (0.73 eV) only through one of the five. Two barriers calculated as 1.1 eV were measured as 0.16 and 0.30 eV, and one calculated as −0.54 eV as 0.15 eV. HSE06, which hadn't been chosen beforehand, did better on the same five, with 0.37 eV in a value and 0.16 eV in a change. The barrier for electrons did worse than predicting no change, with a mean error of 1.2 eV on six junctions, whose values were derived from valence offsets and gaps, or from tunnelling fits that their authors call underestimates (Kim et al., 2017 and 2019; Cho et al., 2021). Alloys and the gaps are unchecked.", "properties": {"barrier for holes": {"bar": "missed, with too few cases, an error in a change of 0.43 eV, against a bar of 0.35 and 0.73 for predicting no change, and an error in a value of 0.58 eV, against a bar of 0.17", "least_change_taken_as_resolved": "0.75 eV"}}, "failed": {"barrier for electrons": "an error in a change of 0.83 eV, against a bar of 0.13 and 0.27 for predicting no change"}}, "warnings": "An alloy is one small ordered cell, the interfaces are undoped, and the atoms don't vibrate. Whether a layer could be grown, or would relax its strain, separate or take another structure, is untested. Each bulk layer keeps a centre of inversion, so a ferroelectric is calculated unpolarised. The superlattice's free planes can polarise. In five junctions with a titanate, barring their moves in the plane changed the r²SCAN line-up by up to 0.05 eV. Relaxed in the DFT code's r²SCAN, eleven alloys' lattice constants lay from 0.1% below to 0.8% above the interpolated ones, so an alloy's strains can be out by that much. Two B cations in equal amounts are in rock-salt order, whose gap may be far from a random alloy's. The layers share an AO plane at one interface and a BO₂ plane at the other, and the barriers are the mean of the two. Those planes leave no charge even where the cations' valences differ, so any electron gas is left out.", "definitions": "The barrier for electrons is the second layer's conduction edge less the first's, and that for holes is the first's valence edge less the second's. Of the four methods, the last is the result, and the only one that the check against measurements speaks of. The substrate only sets the lattice in the plane. Strain is positive under tension, against a lattice that in an alloy is interpolated linearly between calculated ones.", "barriers_from_the_first_layer_into_the_second_eV": {"r²SCAN": {"electrons": 2.995, "holes": 0.035}, "HSE06": {"electrons": 3.234, "holes": -0.416}, "dielectric-dependent hybrid": {"electrons": 3.16, "holes": -0.264}, "that hybrid with spin–orbit coupling": {"electrons": 2.583, "holes": -0.168}}, "calculated_alignment": "staggered (type II)", "layers": [{"material": "AgSbO₃", "is_an_ordered_model_of_an_alloy": false, "strains_along_the_cell_vectors_in_the_plane_percent": [0.0, 0.0], "principal_strains_in_the_plane_percent": [-0.0, -0.0], "strain_along_the_growth_percent": 0.02, "mean_bonds_A": {"Sb–O": 1.999}, "mean_B_O_B_angles_degrees": {"in the plane": 155.1, "across the plane": 155.3}, "electronic_permittivity_r2scan": 6.02, "share_of_exact_exchange": 0.166, "orbitals_of_the_edges_r2scan": {"valence": {"O 2s": 0.007, "O 2p": 0.34, "Sb 5p": 0.006, "Ag 4d": 0.645}, "conduction": {"O 2s": 0.175, "O 2p": 0.364, "Sb 5s": 0.211, "Ag 5s": 0.16, "Ag 4d": 0.089}}, "gap_eV": {"r²SCAN": 0.19, "HSE06": 1.049, "dielectric-dependent hybrid": 1.058, "that hybrid with spin–orbit coupling": 1.001}, "structure_before_relaxing_A": {"symbols": ["O", "O", "O", "O", "O", "O", "O", "O", "O", "O", "O", "O", "Sb", "Sb", "Sb", "Sb", "Ag", "Ag", "Ag", "Ag"], "cell": [[5.521, 0.0, 0.0], [0.0, 5.521, 0.0], [0.0, 0.0, 7.808]], "positions": [[1.242225, 1.518275, -0.195197], [4.002725, 1.242225, 0.195197], [1.518275, 4.278775, -0.195197], [4.278775, 4.002725, 0.195197], [0.276054, 0.0, 1.952], [2.484446, 2.7605, 1.952], [1.518275, 1.242225, 4.099197], [4.278775, 1.518275, 3.708803], [1.242225, 4.002725, 4.099197], [4.002725, 4.278775, 3.708803], [-0.276054, 0.0, 5.856], [3.036554, 2.7605, 5.856], [0.0, 0.0, 0.0], [2.7605, 2.7605, 0.0], [0.0, 0.0, 3.904], [2.7605, 2.7605, 3.904], [2.7605, 0.0, 1.952], [0.0, 2.7605, 1.952], [2.7605, 0.0, 5.856], [0.0, 2.7605, 5.856]]}, "structure_after_relaxing_A": {"symbols": ["O", "O", "O", "O", "O", "O", "O", "O", "O", "O", "O", "O", "Sb", "Sb", "Sb", "Sb", "Ag", "Ag", "Ag", "Ag"], "cell": [[5.521, 0.0, 0.0], [0.0, 5.521, 0.0], [0.0, 0.035049, 7.809825]], "positions": [[1.162077, 1.632699, 7.508293], [3.922577, 1.162849, 0.301533], [1.598423, 4.393199, 7.508293], [4.358923, 3.923349, 0.301533], [0.427172, 0.008762, 1.952456], [2.333328, 2.769262, 1.952456], [1.598423, 1.180374, 4.206445], [4.358923, 1.615175, 3.60338], [1.162077, 3.940874, 4.206445], [3.922577, 4.375675, 3.60338], [5.093828, 0.026286, 5.857369], [3.187672, 2.786786, 5.857369], [0.0, -0.0, -0.0], [2.7605, 2.7605, -0.0], [0.0, 0.017524, 3.904913], [2.7605, 2.778024, 3.904913], [2.757828, 0.008762, 1.952456], [0.002672, 2.769262, 1.952456], [2.763172, 0.026286, 5.857369], [-0.002672, 2.786786, 5.857369]]}}, {"material": "BiAl₀.₂₅Sc₀.₇₅O₃", "is_an_ordered_model_of_an_alloy": true, "strains_along_the_cell_vectors_in_the_plane_percent": [-1.59, -1.59], "principal_strains_in_the_plane_percent": [-1.59, -1.59], "strain_along_the_growth_percent": 1.64, "mean_bonds_A": {"Al–O": 1.95, "Sc–O": 2.095}, "mean_B_O_B_angles_degrees": {"in the plane": 146.3, "across the plane": 148.6}, "electronic_permittivity_r2scan": 6.11, "share_of_exact_exchange": 0.164, "orbitals_of_the_edges_r2scan": {"valence": {"O 2s": 0.006, "O 2p": 0.804, "Sc 4s": 0.005, "Sc 3d": 0.016, "Bi 6s": 0.157, "Bi 6p": 0.009}, "conduction": {"O 2s": 0.132, "O 2p": 0.142, "Sc 4s": 0.008, "Sc 3d": 0.158, "Bi 6p": 0.555}}, "gap_eV": {"r²SCAN": 3.22, "HSE06": 3.867, "dielectric-dependent hybrid": 3.954, "that hybrid with spin–orbit coupling": 3.415}, "structure_before_relaxing_A": {"symbols": ["O", "O", "O", "O", "O", "O", "O", "O", "O", "O", "O", "O", "Al", "Sc", "Sc", "Sc", "Bi", "Bi", "Bi", "Bi"], "cell": [[5.521, 0.0, 0.0], [0.0, 5.521, 0.0], [0.0, 0.0, 8.010493]], "positions": [[1.242225, 1.518275, -0.200256], [4.002725, 1.242225, 0.200256], [1.518275, 4.278775, -0.200256], [4.278775, 4.002725, 0.200256], [0.276059, 0.0, 2.002623], [2.484441, 2.7605, 2.002623], [1.242225, 1.518275, 4.205502], [4.002725, 1.242225, 3.804991], [1.518275, 4.278775, 4.205502], [4.278775, 4.002725, 3.804991], [-0.276059, 0.0, 6.00787], [3.036559, 2.7605, 6.00787], [0.0, 0.0, 0.0], [2.7605, 2.7605, 0.0], [0.0, 0.0, 4.005247], [2.7605, 2.7605, 4.005247], [2.7605, 0.0, 2.002623], [0.0, 2.7605, 2.002623], [2.7605, 0.0, 6.00787], [0.0, 2.7605, 6.00787]]}, "structure_after_relaxing_A": {"symbols": ["O", "O", "O", "O", "O", "O", "O", "O", "O", "O", "O", "O", "Al", "Sc", "Sc", "Sc", "Bi", "Bi", "Bi", "Bi"], "cell": [[5.521, 0.0, 0.0], [0.0, 5.521, 0.0], [0.007299, -0.006307, 8.063991]], "positions": [[1.032998, 1.572929, 7.701045], [3.953266, 1.071933, 0.400129], [1.575033, 4.44276, 7.663862], [4.495301, 3.941764, 0.362945], [0.544876, 0.133399, 1.909806], [2.204063, 2.880527, 1.998904], [1.038694, 1.705588, 4.469019], [3.789945, 1.031443, 3.604699], [1.738354, 4.483251, 4.459292], [4.489605, 3.809105, 3.594971], [4.983423, -0.139705, 6.154184], [3.324236, 2.634167, 6.065086], [-0.0, 0.0, -0.0], [2.7605, 2.7605, -0.0], [0.003649, -0.003153, 4.031995], [2.764149, 2.757347, 4.031995], [2.820507, -0.187973, 1.978471], [-0.036998, 2.543565, 1.946665], [2.707792, 0.181666, 6.085519], [0.044297, 2.971129, 6.117326]]}}], "superlattice": {"thicknesses_A": {"AgSbO₃": 21.5, "BiAl₀.₂₅Sc₀.₇₅O₃": 26.2}, "atoms_held": [1, 3, 6, 8, 11, 14, 17, 20, 23, 26, 29, 31, 34, 36, 39, 42, 45, 48, 51, 53, 56, 59, 63, 66, 70, 73, 76, 79, 82, 85, 89, 92, 95, 98, 102, 105, 108, 111, 115, 118], "structure_before_relaxing_A": {"symbols": ["O", "O", "O", "O", "O", "O", "O", "O", "O", "O", "O", "O", "O", "O", "O", "O", "O", "O", "O", "O", "O", "O", "O", "O", "O", "O", "O", "O", "O", "O", "O", "O", "O", "Sb", "Sb", "Sb", "Sb", "Sb", "Sb", "Sb", "Sb", "Sb", "Sb", "Sb", "Ag", "Ag", "Ag", "Ag", "Ag", "Ag", "Ag", "Ag", "Ag", "Ag", "Ag", "O", "O", "O", "O", "O", "O", "O", "O", "O", "O", "O", "O", "O", "O", "O", "O", "O", "O", "O", "O", "O", "O", "O", "O", "O", "O", "O", "O", "O", "O", "O", "O", "O", "O", "O", "O", "O", "O", "O", "Al", "Al", "Al", "Sc", "Sc", "Sc", "Sc", "Sc", "Sc", "Sc", "Sc", "Sc", "Sc", "Bi", "Bi", "Bi", "Bi", "Bi", "Bi", "Bi", "Bi", "Bi", "Bi", "Bi", "Bi", "Bi"], "cell": [[5.521, 0.0, 0.0], [0.0, 5.521, 0.0], [0.023722, 0.075887, 47.68499]], "positions": [[1.185799, 1.673537, 47.383457], [1.162077, 1.632699, 7.508293], [1.162077, 1.667748, 15.318118], [3.922577, 1.197898, 8.111358], [3.922577, 1.232947, 15.921183], [1.622145, 4.434037, 47.383457], [1.598423, 4.393199, 7.508293], [1.598423, 4.428248, 15.318118], [4.358923, 3.958398, 8.111358], [4.358923, 3.993447, 15.921183], [0.427172, 0.008762, 1.952456], [0.427172, 0.043811, 9.762281], [0.427172, 0.07886, 17.572106], [2.333328, 2.769262, 1.952456], [2.333328, 2.804311, 9.762281], [2.333328, 2.83936, 17.572106], [1.598423, 1.180374, 4.206445], [1.598423, 1.215423, 12.01627], [1.598423, 1.250472, 19.826095], [4.358923, 1.615175, 3.60338], [4.358923, 1.650224, 11.413205], [4.358923, 1.685273, 19.22303], [1.162077, 3.940874, 4.206445], [1.162077, 3.975923, 12.01627], [1.162077, 4.010972, 19.826095], [3.922577, 4.375675, 3.60338], [3.922577, 4.410724, 11.413205], [3.922577, 4.445773, 19.22303], [5.093828, 0.026286, 5.857369], [5.093828, 0.061335, 13.667194], [3.187672, 2.786786, 5.857369], [3.187672, 2.821835, 13.667194], [3.187672, 2.856884, 21.477019], [0.0, 0.0, -0.0], [5.521, 0.035049, 7.809825], [5.521, 0.070098, 15.61965], [2.7605, 2.795549, 7.809825], [2.7605, 2.830598, 15.61965], [5.521, 0.017524, 3.904913], [5.521, 0.052573, 11.714738], [5.521, 0.087622, 19.524563], [2.7605, 2.778024, 3.904913], [2.7605, 2.813073, 11.714738], [2.7605, 2.848122, 19.524563], [2.757828, 0.008762, 1.952456], [2.757828, 0.043811, 9.762281], [2.757828, 0.07886, 17.572106], [0.002672, 2.769262, 1.952456], [5.523672, 2.804311, 9.762281], [5.523672, 2.83936, 17.572106], [2.763172, 0.026286, 5.857369], [2.763172, 0.061335, 13.667194], [5.518328, 2.786786, 5.857369], [5.518328, 2.821835, 13.667194], [5.518328, 2.856884, 21.477019], [1.027524, 1.674044, 23.130071], [1.034823, 1.667737, 31.194062], [1.042122, 1.66143, 39.258053], [3.955091, 1.166741, 23.893146], [3.96239, 1.160434, 31.957137], [3.969689, 1.154127, 40.021128], [3.953266, 1.071933, 0.400129], [1.569559, 4.543875, 23.092888], [1.576858, 4.537568, 31.156879], [1.584157, 4.531261, 39.22087], [4.497126, 4.036572, 23.855962], [4.504425, 4.030265, 31.919953], [4.511724, 4.023958, 39.983944], [4.495301, 3.941764, 0.362945], [0.546701, 0.228207, 25.402823], [0.554, 0.2219, 33.466814], [0.561299, 0.215593, 41.530805], [2.205888, 2.975335, 25.491921], [2.213187, 2.969028, 33.555912], [2.220486, 2.962721, 41.619903], [1.040519, 1.800396, 27.962036], [1.047818, 1.794089, 36.026027], [1.055117, 1.787782, 44.090018], [3.79177, 1.126251, 27.097716], [3.799069, 1.119944, 35.161707], [3.806368, 1.113637, 43.225698], [1.740179, 4.578059, 27.952309], [1.747478, 4.571752, 36.0163], [1.754777, 4.565445, 44.080291], [4.49143, 3.903913, 27.087988], [4.498729, 3.897606, 35.151979], [4.506028, 3.891299, 43.21597], [4.977949, 5.48241, 21.58321], [4.985248, 5.476103, 29.647201], [4.992547, 5.469796, 37.711192], [4.999846, 5.463489, 45.775183], [3.326061, 2.728975, 29.558103], [3.33336, 2.722668, 37.622094], [3.340659, 2.716361, 45.686085], [5.522825, 0.094808, 23.493017], [5.530124, 0.088501, 31.557008], [5.537423, 0.082194, 39.620999], [2.762325, 2.855308, 23.493017], [2.769624, 2.849001, 31.557008], [2.776923, 2.842694, 39.620999], [2.7605, 2.7605, 0.0], [5.526474, 0.091655, 27.525012], [5.533773, 0.085348, 35.589003], [5.541072, 0.079041, 43.652994], [2.765974, 2.852155, 27.525012], [2.773273, 2.845848, 35.589003], [2.780572, 2.839541, 43.652994], [2.822332, 5.427835, 25.471488], [2.829631, 5.421528, 33.535479], [2.83693, 5.415221, 41.59947], [5.485827, 2.638373, 25.439682], [5.493126, 2.632066, 33.503673], [5.500425, 2.625759, 41.567664], [2.702318, 0.282781, 21.514545], [2.709617, 0.276474, 29.578536], [2.716916, 0.270167, 37.642527], [2.724215, 0.26386, 45.706518], [0.046122, 3.065937, 29.610343], [0.053421, 3.05963, 37.674334], [0.06072, 3.053323, 45.738325]]}, "structure_after_relaxing_A": {"symbols": ["O", "O", "O", "O", "O", "O", "O", "O", "O", "O", "O", "O", "O", "O", "O", "O", "O", "O", "O", "O", "O", "O", "O", "O", "O", "O", "O", "O", "O", "O", "O", "O", "O", "Sb", "Sb", "Sb", "Sb", "Sb", "Sb", "Sb", "Sb", "Sb", "Sb", "Sb", "Ag", "Ag", "Ag", "Ag", "Ag", "Ag", "Ag", "Ag", "Ag", "Ag", "Ag", "O", "O", "O", "O", "O", "O", "O", "O", "O", "O", "O", "O", "O", "O", "O", "O", "O", "O", "O", "O", "O", "O", "O", "O", "O", "O", "O", "O", "O", "O", "O", "O", "O", "O", "O", "O", "O", "O", "O", "Al", "Al", "Al", "Sc", "Sc", "Sc", "Sc", "Sc", "Sc", "Sc", "Sc", "Sc", "Sc", "Bi", "Bi", "Bi", "Bi", "Bi", "Bi", "Bi", "Bi", "Bi", "Bi", "Bi", "Bi", "Bi"], "cell": [[5.521, 0.0, 0.0], [0.0, 5.521, 0.0], [0.023722, 0.075887, 47.68499]], "positions": [[1.128198, 1.598594, 47.186916], [1.162077, 1.632699, 7.508293], [1.157851, 1.659149, 15.326083], [3.922577, 1.197898, 8.111358], [3.923462, 1.237417, 15.930871], [1.591017, 4.463239, 47.204997], [1.598423, 4.393199, 7.508293], [1.585907, 4.418455, 15.307077], [4.358923, 3.958398, 8.111358], [4.341131, 3.99467, 15.928132], [0.449124, 0.038893, 1.953539], [0.427172, 0.043811, 9.762281], [0.426045, 0.030911, 17.588764], [2.341724, 2.777772, 2.055256], [2.333328, 2.804311, 9.762281], [2.300575, 2.848836, 17.562652], [1.586524, 1.193724, 4.252079], [1.598423, 1.215423, 12.01627], [1.556828, 1.26607, 19.833447], [4.362026, 1.616911, 3.61069], [4.358923, 1.650224, 11.413205], [4.315125, 1.632482, 19.166526], [1.170941, 3.977818, 4.256823], [1.162077, 3.975923, 12.01627], [1.211753, 4.045898, 19.904753], [3.948465, 4.379845, 3.601265], [3.922577, 4.410724, 11.413205], [3.901802, 4.440858, 19.240038], [5.077872, 0.036177, 5.873518], [5.093828, 0.061335, 13.667194], [3.202828, 2.794573, 5.869], [3.187672, 2.821835, 13.667194], [3.167012, 2.725657, 21.401964], [-0.015757, -0.021523, 0.028675], [5.521, 0.035049, 7.809825], [5.515095, 0.062499, 15.626938], [2.7605, 2.795549, 7.809825], [2.752958, 2.826574, 15.610084], [5.526414, 0.031302, 3.930411], [5.521, 0.052573, 11.714738], [5.492978, 0.064798, 19.549162], [2.754998, 2.790522, 3.938974], [2.7605, 2.813073, 11.714738], [2.760309, 2.850544, 19.486039], [2.778757, 0.010727, 1.959665], [2.757828, 0.043811, 9.762281], [2.743411, 0.075024, 17.559073], [0.01819, 2.757802, 1.957901], [5.523672, 2.804311, 9.762281], [5.505234, 2.826319, 17.577938], [2.764052, 0.029447, 5.869311], [2.763172, 0.061335, 13.667194], [5.522835, 2.790978, 5.866926], [5.518328, 2.821835, 13.667194], [5.531419, 2.90324, 21.664809], [1.222811, 1.540326, 23.131585], [1.034823, 1.667737, 31.194062], [1.041535, 1.659843, 39.249933], [3.969441, 1.133546, 23.695295], [3.96239, 1.160434, 31.957137], [3.974615, 1.155798, 40.007013], [3.844126, 0.971182, 0.150689], [1.60347, 4.546599, 23.28526], [1.576858, 4.537568, 31.156879], [1.58018, 4.525795, 39.206898], [4.451641, 4.099213, 23.897794], [4.504425, 4.030265, 31.919953], [4.511332, 4.021248, 39.970769], [4.552006, 3.796663, 0.14835], [0.506558, 0.237643, 25.428741], [0.554, 0.2219, 33.466814], [0.555365, 0.204892, 41.485939], [2.225997, 3.020665, 25.492404], [2.213187, 2.969028, 33.555912], [2.229595, 2.944307, 41.588968], [1.055263, 1.810756, 27.957557], [1.047818, 1.794089, 36.026027], [1.093259, 1.74993, 44.044984], [3.793746, 1.125534, 27.11787], [3.799069, 1.119944, 35.161707], [3.824724, 1.106129, 43.1959], [1.761019, 4.590672, 27.928359], [1.747478, 4.571752, 36.0163], [1.78002, 4.574353, 43.942975], [4.53854, 3.878797, 27.08331], [4.498729, 3.897606, 35.151979], [4.549479, 3.848876, 43.239535], [5.13598, 5.572425, 21.49186], [4.988374, 5.474521, 29.644709], [4.992547, 5.469796, 37.711192], [5.052378, 5.454001, 45.67719], [3.331687, 2.745691, 29.559827], [3.33336, 2.722668, 37.622094], [3.304012, 2.66831, 45.65034], [5.573342, 0.074215, 23.504703], [5.530124, 0.088501, 31.557008], [5.53151, 0.079971, 39.594814], [2.766355, 2.884855, 23.444504], [2.769624, 2.849001, 31.557008], [2.778819, 2.839395, 39.604009], [2.784286, 2.779726, 0.129544], [5.522942, 0.115559, 27.518257], [5.533773, 0.085348, 35.589003], [5.576655, 0.066401, 43.556674], [2.785298, 2.84732, 27.529994], [2.773273, 2.845848, 35.589003], [2.776566, 2.846744, 43.614484], [2.776368, 5.404596, 25.431696], [2.829631, 5.421528, 33.535479], [2.822942, 5.411159, 41.590826], [5.501795, 2.709521, 25.438243], [5.493126, 2.632066, 33.503673], [5.501036, 2.618203, 41.525104], [2.718006, 0.318112, 21.789952], [2.713567, 0.278332, 29.561757], [2.716916, 0.270167, 37.642527], [2.731113, 0.357488, 45.643569], [0.054317, 3.074146, 29.609429], [0.053421, 3.05963, 37.674334], [-0.001143, 3.043985, 45.633003]]}}, "run_times": ["r²SCAN relaxation of a strained layer in the DFT code, 4 runs (20 atoms): 26 to 142 s each on 16 vCPUs (AMD EPYC, Intel Xeon).", "r²SCAN bands and permittivity of a strained layer in the DFT code, 2 runs (20 atoms): 71 s each on 16 vCPUs (AMD EPYC).", "r²SCAN, HSE06, dielectric-dependent hybrid and spin–orbit levels of a strained layer in the DFT code, 2 runs (20 atoms): 135 to 179 s each on 16 vCPUs (AMD EPYC, Intel Xeon).", "r²SCAN relaxation of the superlattice (120 atoms): 191 s on 16 vCPUs (AMD EPYC)."]}